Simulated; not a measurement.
{"step": "SiH2F2* → SiHF2* + H*", "face": "tetragonal MoSi₂(112)", "about": "Part of a network of reactions for the thermal atomic layer deposition of MoSi2 on itself. The slab was cut from the crystal at rev-vdW-DF2's lattice (a = 3.215, c = 7.867 Å), and is 8.3 Å thick, with its lowest 57% of atoms held and Si outermost. In rev-vdW-DF2 it had the lowest surface energy of 19 endings of 9 low-index faces that aren't polar, each in its smallest cell, at chemical potentials midway between those of the film's equilibria with its two neighbouring solids. In rev-vdW-DF2's tests of this slab with Cl, CO and an adatom, a finer k-mesh than the energies' moved an energy of adsorption by up to 0.02 eV (1.8%), a wider cell (where the site was the same) by 0.03 eV (2.3%), and more held layers by 0.09 eV (7.4%), where the percentages are of those energies' mean size. Its outer atoms shift off their symmetric places, in patterns that lie within 0.02 eV a cell of one another. The film is taken to be this form of the crystal, though it may grow in another, or be amorphous.", "method": "Plane-wave PAW DFT in our DFT code. rev-vdW-DF2 made the structures and vibrations, from starts that learned potentials proposed, and r²SCAN+rVV10, optB88-vdW and RPBE are single points on those structures. optB88-vdW is close kin to rev-vdW-DF2, so their agreement shows little, and RPBE has no dispersion, so it binds large fragments too weakly. A star marks what is adsorbed. Each fragment is alone in its cell on a clean face, where a film that grows is crowded and rough. Energies are electronic, with no zero-point energy unless they say so. The slab is Mo24Si60, with its lowest 48 atoms held, in a cell of 1.24 nm² by 25 Å, with a dipole correction. Its k-mesh is 2×2 shifted for structures and 3×3 for energies, which are extrapolated from a Gaussian smearing of 0.2 eV. Each energy had a search for lower electronic states. rev-vdW-DF2's also tested for a magnet, and the other methods have spin only where it found one. Wavenumbers are with the slab held still, so by the reduced mass the stretch of a bond to one of its atoms is too low, by up to about half where that atom is much the lighter. Reactants and products are each at their lowest found, and apart, from runs that aren't among those timed here. For a metal complex that any cycle doses, a whole silane, H2, O2, O3 and N2O, that is only among the forms in which it lands from the gas. Free molecules and solids were relaxed in rev-vdW-DF2 too, in cells and meshes of their own, and each method has one cutoff for them and the slab. Atoms count as bonded within 1.22 times the sum of their covalent radii plus 0.1 Å, and hollows of different stacking aren't told apart.", "search": "The learned potential PET-MAD began 18 scans and 40 guesses with the bonds half made, and refined the lowest, which it also tried at 24 other places. Another learned potential climbed from 32 copies of the lowest tops. DFT tried 2 of the lowest paths, and a lower one may exist. Moves between sites and conformers are taken to be faster than the step. One calculator jumped between all these structures, which is the likely cause of any warning on its trajectory's energy.", "known_errors": ["Against 15 barriers of small molecules on Ru, Rh, Ir and NiAl, derived from measurements (three are those of functionals that match molecular beams, one of them RPBE), the mean absolute error was 0.41 eV (46% of the mean size) in rev-vdW-DF2, 0.50 (55%) in r²SCAN+rVV10, 0.35 (39%) in optB88-vdW and 0.16 (18%) in RPBE. On average rev-vdW-DF2 put the 7 from the gas 0.56 eV (77%) too low, the 5 splittings on the surface 0.29 eV (31%) too low and the 3 recombinations 0.28 eV (22%) too high. In rev-vdW-DF2, 29 differences between them of over 0.2 eV (0.87 on average) were 58% off, and 86% had the right sign. So rev-vdW-DF2 missed our pass mark (0.2 eV and 25%, with differences under 50% off and 85% right in sign). RPBE met it. Trends between faces are barely tested. No measured case had a halogen, a precursor or a large ligand, or was on Mo or a silicide.", "A random 162 steps were searched again on PET-MAD alone, about three times as hard and from another seed. In rev-vdW-DF2 its top was over 0.1 eV lower (about 14% of a typical barrier) in 24, and that much higher in 11. Only 10 of the lower ones were converged saddles that lead to the products, and those were at most 0.5 eV lower.", "As a test of the program alone, VASP made r²SCAN+rVV10 single points on the same structures for 1099 steps of smaller fragments without spin. Its barriers differed from our DFT code's by a mean 0.004 eV (0.6% of their mean size), and by at most 0.03."], "outcome": "The top is a saddle that was converged on DFT's forces, with a negative curvature along its mode. DFT relaxations from its two sides gave the structures before and after it. Those could stop at 0.05 eV/Å, so either may be a shelf and no true minimum.", "top_above_the_reactants_eV": {"rev-vdW-DF2": 0.4, "r²SCAN+rVV10": 0.32, "optB88-vdW": 0.5, "RPBE": 0.55, "range": "0.23 eV, 52% of their mean size (0.18 eV without RPBE)"}, "top_above_the_free_molecule_eV": {"rev-vdW-DF2": 0.16, "r²SCAN+rVV10": 0.05, "optB88-vdW": 0.2, "RPBE": 0.64, "range": "0.59 eV, 225% of their mean size (0.15 eV without RPBE)", "signs": "agree"}, "reaction_energy_eV": {"rev-vdW-DF2": -1.02, "r²SCAN+rVV10": -1.17, "optB88-vdW": -1.01, "RPBE": -1.03, "range": "0.16 eV, 15% of their mean size (0.16 eV without RPBE)", "signs": "agree"}, "rates": {"about": "By transition-state theory, at kT/h over the highest in free energy of the top and the two sides, with no tunnelling, diffusion or count of equivalent paths. Where two fragments meet, a constant is per site, and is to be multiplied by both coverages. The adsorbate's atoms vibrate harmonically on a rigid slab, with imaginary modes and those under 50 cm⁻¹ raised to that, which understates the entropy of what is loosely bound.", "°C": [200, 300, 400], "forward": {"rev-vdW-DF2_zero_point_change_to_the_top_eV": -0.04, "rev-vdW-DF2_prefactor_over_the_top_at_300_°C_per_s": "1.6e+11", "log10_rate_constant_per_s": {"rev-vdW-DF2": [7.4, 8.0, 8.5], "r²SCAN+rVV10": [8.3, 8.8, 9.2], "optB88-vdW": [6.4, 7.2, 7.8], "RPBE": [5.9, 6.8, 7.5], "range": [2.4, 2.0, 1.7], "range_without_RPBE": [1.9, 1.6, 1.4]}}, "backward": {"rev-vdW-DF2_zero_point_change_to_the_top_eV": -0.02, "rev-vdW-DF2_prefactor_over_the_top_at_300_°C_per_s": "2.2e+12", "log10_rate_constant_per_s": {"rev-vdW-DF2": [-2.6, 0.0, 1.8], "r²SCAN+rVV10": [-3.3, -0.6, 1.3], "optB88-vdW": [-3.6, -0.8, 1.1], "RPBE": [-4.2, -1.4, 0.7], "range": [1.6, 1.4, 1.1], "range_without_RPBE": [1.0, 0.8, 0.7]}}, "from_the_gas": {"about": "Of an ideal gas that is trapped at every collision, and then either leaves or takes this step, on 15 sites a nm².", "collisions_per_site_and_s_at_10_Pa": [9800.0, 8900.0, 8200.0], "log10_chance_per_collision": {"rev-vdW-DF2": [-5.5, -5.1, -4.8], "r²SCAN+rVV10": [-4.4, -4.2, -4.0], "optB88-vdW": [-6.0, -5.5, -5.1], "RPBE": [-10.6, -9.4, -8.4], "range": [6.2, 5.2, 4.4], "range_without_RPBE": [1.6, 1.3, 1.1]}}}, "in_rev-vdW-DF2": {"apart": {"SiH2F2*": "no bond to the slab", "SiHF2*": "Si to 1 Si", "H*": "H to 1 Si"}, "along_the_path": {"before": {"eV_against_the_top_on_the_structures_mesh": -0.41, "parting_Si2–H3_Å": 1.48, "bonded": "no bond to the slab"}, "top": {"eV_against_the_top_on_the_structures_mesh": 0.0, "parting_Si2–H3_Å": 1.7, "bonded": "Si to 1 Si; H to 1 Si"}, "after": {"eV_against_the_top_on_the_structures_mesh": -0.09, "parting_Si2–H3_Å": 2.39, "bonded": "Si to 1 Si; H to 1 Si"}}, "at_the_top": {"bonds_to_the_slab_Å": {"Si2–Si(s)": [2.52], "H3–Si(s)": [1.66]}, "own_bonds_Å": {"F1–Si2": 1.6, "Si2–H3": 1.7, "Si2–H4": 1.49, "Si2–F5": 1.6}, "bader_charge_e": -0.36, "bader_charges_e": {"F1": -0.85, "Si2": 2.71, "H3": -0.74, "H4": -0.62, "F5": -0.85}, "work_function_eV": {"clean": 4.58, "with_it": 4.85}, "largest_move_of_a_slab_atom_Å": 0.08, "wavenumbers_cm-1": "67i 32 55 82 136 272 298 648 669 746 802 883 1058 1433 2112", "structure_Å": "F1 0.00 0.00 2.94; Si2 0.34 1.30 2.06; H3 -1.28 1.58 1.64; H4 1.74 1.20 1.56; F5 0.32 2.56 3.04; Si(s) -1.04 1.77 0.01"}}, "notes": ["SiH2F2* is taken as it lands from the gas, with no full bond from its Si to the slab. A form with one may be much lower, and may be the one in which it lands on another face."], "run_times": ["a search for a fragment's poses with the learned potential PET-MAD (89 atoms): 289 s on 16 vCPUs (AMD EPYC).", "a search for a step's saddles with the learned potential PET-MAD (89 atoms): 893 s on 16 vCPUs (AMD EPYC).", "rev-vdW-DF2 search for a saddle and its ends in our DFT code, with the learned potential PET-MAD choosing the steps (89 atoms): 410 s on 16 vCPUs (AMD EPYC).", "rev-vdW-DF2 relaxation of a slab in our DFT code (84 atoms): 23 s on 16 vCPUs (AMD EPYC).", "rev-vdW-DF2 single point on a slab in our DFT code, with a search for lower electronic states, 3 runs (84 to 89 atoms): 16 to 190 s each on 16 vCPUs (AMD EPYC).", "r²SCAN+rVV10 single point on a slab in our DFT code, with a search for lower electronic states, 2 runs (84 to 89 atoms): 92 to 106 s each on 16 vCPUs (AMD EPYC).", "optB88-vdW single point on a slab in our DFT code, with a search for lower electronic states, 2 runs (84 to 89 atoms): 29 to 37 s each on 16 vCPUs (AMD EPYC).", "RPBE single point on a slab in our DFT code, with a search for lower electronic states, 2 runs (84 to 89 atoms): 27 to 41 s each on 16 vCPUs (AMD EPYC).", "searches for saddles and their ends with a learned potential, and not DFT (89 atoms): 21 s on one shared H100.", "rev-vdW-DF2 force constants of an adsorbate by finite differences in our DFT code (89 atoms): 408 s on 16 vCPUs (AMD EPYC)."]}